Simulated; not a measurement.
{"formula": "Ta3AlC2", "space_group": "P6_3/mmc", "property": "electron–phonon coupling and superconductivity", "method": {"name": "Harmonic phonons and their coupling to the electrons by linear response in r²SCAN, without spin–orbit coupling, and then the isotropic Eliashberg equations, with an assumed μ* of 0.13, the conventional value (arXiv:cond-mat/9604124), which we take at the phonons' root mean square energy", "program": "dft", "known_error": "In our tests on 39 superconductors it gave 0.3 to 5.5 times the measured transition temperature, and typically 1.3 times, on 20 its λ was typically 1.5 times the value inferred from experiment, and a few metals that hardly superconduct, or don't, got transitions of up to 12 K."}, "notes": ["The mesh of phonons stands for a supercell 12 Å wide. The electrons' smearing of 0.4 eV, with which the phonons were calculated, can hide a weak charge-density wave. For the sums over the Fermi surface, the phonons and their coupling were interpolated onto a much denser mesh.", "Spin–orbit coupling is left out, which may matter with Ta.", "A transition temperature of zero means that none was found down to 0.1 K."], "caution": "Some of these results are doubtful; see the notes after them.", "structure": {"cell": {"a": 3.088, "c": 19.189}, "sites": [["Ta", "2a", 0, 0, 0], ["Ta", "4f", "1/3", "2/3", 0.1342], ["Al", "2b", 0, 0, 0.25], ["C", "4f", "1/3", "2/3", 0.5682]], "relaxed_in": "r²SCAN", "starting_structure": "a measured one from the Crystallography Open Database"}, "values": {"electron_phonon_coupling_lambda": 0.08, "lambda_by_the_element_that_moves": {"Ta": 0.05, "Al": 0.01, "C": 0.01}, "three_lowest_branches_share_of_lambda_percent": 21, "most_strongly_coupled_share_of_the_zone_that_gives_half_of_lambda_percent": 22, "superconducting_temperature_K": 0.0, "superconducting_temperature_at_other_mu_star_K": {"0.10": 0, "0.16": 0}, "superconducting_temperature_anisotropic_K": 0.0, "sommerfeld_coefficient_with_phonon_enhancement_mJ_per_K2_per_mol_of_formula_units": 0.97, "states_of_both_spins_at_fermi_level_per_eV_per_atom": 0.06, "plasma_energy_eV": 1.7, "root_mean_square_fermi_speed_1e6_m_per_s": 0.48, "coupling_weighted_logarithmic_mean_phonon_energy_meV": 23, "coupling_weighted_root_mean_square_phonon_energy_meV": 39, "lambda_times_mean_square_phonon_energy_meV2": 110, "phonon_energy_below_which_half_of_lambda_lies_meV": 18, "highest_phonon_energy_meV": 87}, "ground_state": {"method": "r²SCAN", "program": "dft", "energy_above_hull_meV_per_atom": 0, "magnetic_order": "none"}, "notes_on_the_results": {"notes": ["With an eighth of the points on the mesh for the Fermi surface, λ comes out 5% lower. That is usually mostly the coarser mesh's own error, and no error bar. The full mesh's density of states is within 3% of the converged one. The phonons' own mesh wasn't refined. At q = (0, 0, 0.5) and q = (0.5, 0, 0.5) in the reciprocal axes of the cell that is given, where a distortion would double the primitive cell, the phonons are merely interpolated, so an instability there could be missed."]}, "run_times": {"this_property": ["r²SCAN single point, 2 runs (12 atoms): 10 s (128 k-points) and 11 s (768 k-points) on 4 vCPUs (AMD EPYC).", "r²SCAN relaxation (12 atoms, 288 k-points, 3 steps): 7 s on 16 vCPUs (AMD EPYC).", "r²SCAN DFPT electron–phonon coupling with its ground state, Boltzmann resistivity and Eliashberg equations (12 atoms, 432 k-points, 16-point q-mesh, 8,192-point fine k- and q-mesh): 83 min on 60 vCPUs (Intel Xeon).", "Together these used 83 vCPU-hours."]}}